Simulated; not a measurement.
{"formula": "Sc2Ni3Si5", "space_group": "Cmc2_1", "property": "electric field gradients and quadrupole couplings", "method": {"name": "r²SCAN", "program": "our DFT code", "known_error": "In our tests on 74 crystals, 83 quadrupole couplings of various elements lay typically 10% from the measured ones, and within 25% four times in five, though small ones can be far off."}, "notes": ["The gradients are for atoms at rest. Vzz is the tensor's principal value of largest size. A coupling is the size of eQVzz/h, for the isotope's tabulated quadrupole moment Q (Stone, IAEA, INDC(NDS)-0833, 2021). A site's number counts its element's sites in the structure's order."], "caution": "Some of these results are doubtful; see the notes after them.", "structure": {"cell": {"a": 3.862, "b": 22.461, "c": 6.307}, "sites": [["Sc", "4a", 0, 0.0227, 0], ["Sc", "4a", 0, 0.3263, 0.0092], ["Ni", "4a", 0, 0.1078, 0.263], ["Ni", "4a", 0, 0.2773, 0.4706], ["Ni", "4a", 0, 0.4467, 0.2237], ["Si", "4a", 0, 0.0957, 0.6289], ["Si", "4a", 0, 0.2051, 0.185], ["Si", "4a", 0, 0.2158, 0.7747], ["Si", "4a", 0, 0.3812, 0.5235], ["Si", "4a", 0, 0.4491, 0.8408]], "relaxed_in": "r²SCAN", "starting_structure": "a calculated one from the Alexandria database"}, "values": {"sites": {"Sc1": {"Vzz_1e21_V_per_m2": -0.92, "asymmetry": 0.32, "Vzz_axis": "along c", "isotope": "45Sc", "quadrupole_coupling_size_MHz": 4.88, "highest_NQR_line_MHz": 1.04}, "Sc2": {"Vzz_1e21_V_per_m2": 1.88, "asymmetry": 0.13, "Vzz_axis": "at 67° to its shortest bond (to Si)", "isotope": "45Sc", "quadrupole_coupling_size_MHz": 10.0, "highest_NQR_line_MHz": 2.14}, "Ni1": {"Vzz_1e21_V_per_m2": 2.81, "asymmetry": 0.4, "isotope": "61Ni", "quadrupole_coupling_size_MHz": 11.0, "highest_NQR_line_MHz": 5.66}, "Ni2": {"Vzz_1e21_V_per_m2": 1.16, "asymmetry": 0.72, "isotope": "61Ni", "quadrupole_coupling_size_MHz": 4.55, "highest_NQR_line_MHz": 2.47}, "Ni3": {"Vzz_1e21_V_per_m2": -3.48, "asymmetry": 0.78, "isotope": "61Ni", "quadrupole_coupling_size_MHz": 13.6, "highest_NQR_line_MHz": 7.49}, "Si1": {"Vzz_1e21_V_per_m2": 5.94, "asymmetry": 0.21}, "Si2": {"Vzz_1e21_V_per_m2": -2.8, "asymmetry": 0.24}, "Si3": {"Vzz_1e21_V_per_m2": 3.24, "asymmetry": 0.16}, "Si4": {"Vzz_1e21_V_per_m2": 1.9, "asymmetry": 0.52}, "Si5": {"Vzz_1e21_V_per_m2": 1.74, "asymmetry": 0.36}}}, "ground_state": {"method": "r²SCAN", "program": "our DFT code", "energy_above_hull_meV_per_atom": 67, "magnetic_order": "none"}, "notes_on_the_results": {"notes": ["The gradient at Ni1, Ni2 and Ni3 is less sure than the known error says. In our repeats of gradients over 0.3 × 10²¹ V/m² that passed our other checks, our DFT code's and VASP's sizes differed by over a quarter at 17 of 48 sites of Ni and 12 of 44 of Ir, against 4% of all others.", "At Ni1, Ni2, Ni3, Si1, Si2, Si3, Si4 and Si5, a coarser mesh of k-points may change the gradient by up to a quarter, or by 0.04 × 10²¹ V/m² where it is small.", "The remaining notes are on the crystal's structure and ground state.", "The crystal lies 67 meV per atom above another structure of this formula, one built by analogy with a form of Sc₂Co₃Si₅, in space group Ibam."]}, "run_times": {"this_property": ["Our DFT code, r²SCAN single point with electric field gradients, 2 runs (20 atoms): 61 s (360 k-points) and 1.9 min (800 k-points) on 16 vCPUs (Intel Xeon)."]}}